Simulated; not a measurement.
{"formula": "CsDyS4", "space_group": "P4/nbm", "property": "point defect", "of": {"defect": "As on S's site"}, "method": {"name": "HSE06 supercell at one k-point, with the atoms held where r²SCAN+rVV10 left them after a search in PBEsol, and corrected for its size", "program": "VASP 6.6.1, with our DFT code for the band gap and the permittivities, and pydefect 0.10.1 for the correction"}, "notes": ["Charges from +3 to −1 were calculated, in a supercell of 48 atoms whose images lie 11.9 Å apart. There, at one mean-value k-point, away from Γ, VASP relaxed 15 defect structures with PBEsol, and then, with r²SCAN+rVV10, the best at each charge that the defect held. A relaxation stops, often at its first step in the second functional, once it is predicted to gain under 4 meV more in the first or 8 meV in the second, and that gain is counted. One that runs out of steps may have up to 50 meV left. The size correction (after Kumagai and Oba) uses a static permittivity of 7.0 to 10.0 by axis.", "Only the nearest neighbours are listed, so longer bonds may be left out.", "The remaining notes are on the crystal's structure and ground state.", "Dy is calculated as trivalent, with its 4f electrons held in the core, so their moment and levels are left out. Its PAW file is pslibrary's, regenerated with an added f projector that was set by agreement with VASP.", "The gap in r²SCAN+rVV10 is typically 20 to 30% too narrow, by our tests."], "structure": {"origin_choice": 2, "cell": {"a": 5.931, "c": 8.568}, "sites": [["Cs", "2a", 0.25, 0.25, 0], ["Dy", "2b", 0.25, 0.25, 0.5], ["S", "8m", 0.1245, 0.8755, 0.3125]], "relaxed_in": "r²SCAN+rVV10", "starting_structure": "a calculated one from the Alexandria database"}, "values": {"host_band_gap_eV": 1.99, "stable_charges": [0, -1], "transition_levels": [{"charges": "0/-1", "above_valence_band_eV": 0.63, "below_conduction_band_eV": 1.36}]}, "ground_state": {"method": "r²SCAN+rVV10", "program": "our DFT code", "energy_above_hull_meV_per_atom": 2, "magnetic_order_without_4f_moments": "none"}, "notes_on_the_results": {"notes": ["VASP then ran HSE06 on three of the defect's structures and on the perfect cell, with the atoms held. Those are the states that were stable in r²SCAN or might become so, and the hybrid hasn't tested any other charge. The valence-band top is the perfect cell's highest level, moved by r²SCAN's step from its k-point to the true top, and the gap of 2.0 eV is HSE06's by our DFT code. The 4f electrons of Dy are held in the core, so any band edge, level or trapping that they would bring is left out.", "As the Fermi level rises through the gap, the defect's charge goes from 0 to −1. (0/−1) lies 0.63 eV above the valence-band top and 1.36 eV below the conduction-band bottom. No positive state was found to be stable in the gap (though the crossing (+1/0) lies only 0.15 eV inside the valence band).", "Counting from the valence-band top, the study from r²SCAN+rVV10's energies, in the same gap, has (0/−1) at 0.61 eV.", "At a charge of −1, it has 1 S at 2.27 Å, where S had 1 S at 2.11 Å. At a charge of 0, with one unpaired electron and 42% of the atoms' spin on one As, it has 1 S at 2.23 Å, where S had 1 S at 2.11 Å."], "on_the_method": {"known_error": "Only two deep acceptors' levels were checked, which were 0.06 and 0.13 eV deeper than measured."}}, "run_times": {"this_property": ["Our DFT code, r²SCAN single point, 2 runs (12 atoms): 5 s (36 k-points) and 10 s (150 k-points) on 4 vCPUs (AMD EPYC).", "Our DFT code, r²SCAN single point with band energies (12 atoms, 36 k-points, bands at 65 k-points): 7 s on 16 vCPUs (AMD EPYC).", "Our DFT code, r²SCAN single point with band energies, 2 runs (12 atoms): 7 s (36 k-points, bands at 17 k-points) and 8 s (64 k-points, bands at 4 k-points) on 4 vCPUs (AMD EPYC).", "Our DFT code, HSE06 single point with band energies (12 atoms, 64 k-points, bands at 1 k-point): 84 s on 16 vCPUs (AMD EPYC).", "Our DFT code, r²SCAN DFPT Γ-point phonons, permittivity and Born charges with their ground state (12 atoms, 64 k-points, 64-point k-mesh for the field's response in a reduced basis, 672-point k-mesh for the sum of the electric susceptibility): 3.4 min on 16 vCPUs (AMD EPYC).", "pydefect, finite-size charge corrections, 17 runs: 2 to 3 s each on 4 vCPUs (AMD EPYC), summing to 36 s.", "Its runs, timed or not, include those on the perfect crystal, and the semilocal search for the defect's structures."]}}